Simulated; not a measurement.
{"formula": "Ca2RhB", "space_group": "C2/m", "property": "relaxed structure and formation energy", "method": {"name": "r²SCAN+rVV10", "program": "dft", "known_error": "On layered crystals in our tests, it missed measured formation enthalpies by 0.08 eV per atom and volumes by 1.9% on average. Its competing phases and elements may have used any of our builds. Put on one zero, their energies agreed within 0.13 meV per atom in nine of ten, but about one magnetic run in fifty ended in another state."}, "notes": ["A learned potential took the relaxation's first steps, and DFT finished it. No distortion of lower symmetry was looked for, except any that an order of spins or orbitals brings, so the crystal may be unstable against one.", "The hull is built from a list of measured and predicted phases of these elements, in the same method. Most of those were relaxed by a learned potential and then loosely by DFT, which in a few left the potential's cell as it was.", "In our tests the cohesive energies of 22 transition metals missed by 0.4 eV per atom on average, and a compound carries its elements' errors in proportion.", "The states at the Fermi level are averaged over about 0.1 eV.", "A label such as Ca1 counts that element's sites, in the structure's order.", "The formation energy is relative to fcc Ca, fcc Rh and α-rhombohedral B.", "Our list of phases has no other structure of this formula, so none was compared."], "caution": "Some of these results are doubtful; see the notes after them.", "structure": {"cell": {"a": 5.972, "b": 15.42, "c": 4.078, "beta": 97.59}, "sites": [["Ca", "4g", 0, 0.1055, 0], ["Ca", "4h", 0, 0.3358, 0.5], ["Rh", "4i", 0.2841, 0, 0.5808], ["B", "4i", 0.3939, 0, 0.1224]], "relaxed_in": "r²SCAN+rVV10", "before_relaxation": {"source": "a calculated one from the Alexandria database", "space_group": "C2/m", "cell": {"a": 6.012, "b": 15.474, "c": 4.098, "beta": 97.5}, "sites": [["Ca", "4g", 0, 0.1065, 0], ["Ca", "4h", 0, 0.3345, 0.5], ["Rh", "4i", 0.2826, 0, 0.58], ["B", "4i", 0.3948, 0, 0.1224]]}}, "values": {"formation_energy_eV_per_atom": -0.344, "energy_above_hull_meV_per_atom": 83, "cohesive_energy_eV_per_atom": 4.48, "band_gap_eV": 0.0, "states_at_fermi_level_per_eV_per_atom": 0.56, "unenhanced_sommerfeld_coefficient_mJ_per_K2_per_mol_of_atoms": 1.32, "density_g_per_cm3": 3.46, "volume_Å3_per_atom": 23.26, "magnetic_order": "none", "dimensions_of_bonding": 2, "is_polar": false, "nearest_neighbours_Å": {"B–B": 1.71, "Rh–B": 2.06, "Ca–B": 2.85, "Ca–Rh": 2.88}, "neighbours": {"Ca1": "2 B at 2.85 Å, 4 Rh (2 at 3.04 and 2 at 3.17 Å) and 3 Ca (1 at 3.25 and 2 at 3.50 Å)", "Ca2": "2 Rh at 2.88 Å, 2 B at 2.99 Å and 2 Ca at 3.50 Å", "Rh": "3 B (1 at 2.06, 1 at 2.13 and 1 at 2.22 Å), 1 Rh at 2.74 Å and 6 Ca (2 at 2.88, 2 at 3.04 and 2 at 3.17 Å)", "B": "1 B at 1.71 Å, 3 Rh (1 at 2.06, 1 at 2.13 and 1 at 2.22 Å) and 4 Ca (2 at 2.85 and 2 at 2.99 Å)"}, "lowest_mixture_of_other_formulas": [{"formula": "Ca5Rh", "space_group": "Pnma", "share_of_atoms": 0.474, "formation_energy_eV_per_atom": -0.195, "structure_is_from": "the Materials Project"}, {"formula": "CaRh2B2", "space_group": "Fddd", "share_of_atoms": 0.428, "formation_energy_eV_per_atom": -0.674, "structure_is_from": "the Materials Project"}, {"formula": "CaB4", "space_group": "P4/mbm", "share_of_atoms": 0.099, "formation_energy_eV_per_atom": -0.472, "structure_is_from": "the Materials Project"}], "energy_above_that_mixture_meV_per_atom": 83}, "notes_on_the_results": {"notes": ["The strongest bonds, judged by their lengths, form layers, and the shortest contact between those is Ca–Ca at 3.99 Å.", "No moments survive from a start with parallel spins.", "The Ca–Ca contact of 3.99 Å isn't counted as a bond, but is at most 5% longer than the bonds in Ca metal, so the crystal's bonding may well be three-dimensional after all."]}, "run_times": {"relaxation_and_ground_state": ["The learned potential PET-MAD, first guess at the structure, which DFT may not use (8 atoms): 12 s on 4 vCPUs (AMD EPYC).", "r²SCAN+rVV10 single point, 2 runs (8 atoms): 15 s (192 k-points, light settings) and 27 s (48 k-points, spin-polarised) on 4 vCPUs (Intel Xeon).", "r²SCAN+rVV10 single point (8 atoms, 192 k-points, spin-polarised, light settings): 15 s on 16 vCPUs (Intel Xeon).", "r²SCAN+rVV10 relaxation, 2 runs (8 atoms): 14 s (216 k-points, 8 steps) and 40 s (480 k-points, 7 steps) on 16 vCPUs (Intel Xeon).", "r²SCAN+rVV10 single point with band energies (8 atoms, 240 k-points, bands at 356 k-points): 22 s on 16 vCPUs (Intel Xeon).", "Together these used 28 vCPU-minutes."]}}